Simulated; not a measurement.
{"film": "amorphous InGaZnO₄ of low density (5.24 g/cm³)", "defect": "one added H", "method": "Plane-wave PAW DFT in VASP 6.6.1, with the potentials In_d, Ga_d_GW, Zn, O and H, at 450 eV, in a periodic amorphous cell of about 72 metal atoms, made self-consistent at the one k-point (¼, ¼, ¼). Each run begins with a rough one in PBEsol, which in a charged cell gives a BRMIX warning, as it starts from neutral atoms. Every run is a single point at a structure that r²SCAN relaxed in our DFT code, in a cell that a learned potential had quenched. A defect's structure is a minimum from a search about one site. It needn't be the lowest there, nor its charge the stable one. The cell has one defect for about 100 O, and a uniform background cancels any charge. Its O are matched to the perfect film's by the least movement, which also names any vacant site, and a distance from the defect is from the nearest of that site and its H. r²SCAN and LAK are meta-GGAs, and HSE06 is a screened hybrid. A quadrupole coupling, as NMR sees it, is C_Q = eQV_zz/h, where V_zz is the largest principal value in size of the electric field gradient at the nucleus, with the atoms at rest and no spin. η is that tensor's asymmetry, from 0 to 1, and near 1 the sign of C_Q means little. Q is 2.85783 for ²H, −25.58 for ¹⁷O, 772 for ¹¹⁵In, 107 for ⁷¹Ga and 122 for ⁶⁷Zn, in mb (Pyykkö, Mol. Phys. 116, 1328, 2018), the last good to 8%. The cores are frozen, so their polarisation is left out. The atoms described are any H, any hydroxyl's O, the nearest metal to any H on metal and, where electrons are trapped, the nearby metal or pair of metals whose spheres gain most s electrons in r²SCAN. Beside an H, those must also match the metals that hold the electrons in our DFT code. If that leaves no O or no metal, the most changed one is added, which is that within 4 Å whose 1s level the defect moves most, up or down. In, Ga and Zn count as bonded to O within 2.65, 2.35 and 2.5 Å, and to H within 2.45, 2.2 and 2.25, and H to O within 1.3.", "film's_making": "The film is modelled by 8 cubic, periodic and stoichiometric cells of 168 atoms, with no surface and no hydrogen of their own. A learned potential cooled each from a melt, at 10 K/ps from 1,900 to 700 K, in a swollen box that it then released, which left it less dense, with wider voids. r²SCAN relaxed the cells to zero pressure, though a cube keeps a shear stress of about 1 GPa, and aged them: it put a vacancy (neutral, and +2) or a proton at each O, or a hydride beside each metal atom, relaxed, undid that and relaxed again, and kept any form that was over 0.04 eV lower with no O–O or metal–metal bond. A wider search can still find lower ones. A sputtered or ALD film isn't made so, and its structure may differ.", "known_errors": "Against PySCF's r²SCAN with all electrons in 11 small molecules, the gradients at In, Ga and Zn were on average 10 to 12% too small with the usual potentials, and 2 to 4% with semicore ones, which free the next s and p shells. With either they were about 4% too small at O, and 3% too large at H. In four cells of amorphous InGaZnO₄, semicore potentials raised In's by 10%, Ga's by 9% and Zn's by 4%. No value here is corrected for that. In five defects' cells with the usual potentials, a cutoff of 600 eV or four k-points moved an element's in r²SCAN by under 1% on average. No larger cell was tried, and no second code has repeated a film.", "lab_check": "Against seven measured couplings of Zn, Ga and O in crystalline oxides and hydroxides, r²SCAN's median miss was 20%, which misses our bar of 15%, LAK's 20% and HSE06's 18%. r²SCAN's were 20 to 26% too small at three Ga, 43% at the one Zn, and up to 17% too large at three O. With semicore potentials, which we tried afterwards, its median miss was 18%. We found none at In or H, or in a film.", "series": "Quadrupole couplings: added H atoms in amorphous InGaZnO₄ of low density (5.24 g/cm³)", "cell": {"name": "cell 6, site 143", "atoms_with_no_defect": "In24 Ga24 Zn24 O96", "side_Å": 13.49, "film's_density_g/cm³": 5.24}, "charge": "−1", "hydrogen_is": "a hydroxyl", "atoms_within_4_Å_of_the_defect_or_described_below,_by_their_numbers_in_this_cell,_xyz_in_Å": "H 168: 0.00 0.00 0.00; O 143: -0.14 -0.76 -0.62; O 127: 0.16 1.18 1.49; Zn 52: -1.29 0.16 -1.99; Zn 64: 1.82 -1.72 -0.43; Zn 48: -0.79 -2.37 0.56; O 107: 3.05 -0.33 -0.36; In 2: 0.09 -0.26 3.09; O 147: -2.47 1.58 -1.14; O 93: 1.05 -2.83 0.92; O 99: -0.25 1.89 -2.59; Ga 28: 1.54 2.49 1.59; O 126: -1.31 -1.90 2.53; O 133: -2.55 -2.63 -0.06; Zn 67: -1.04 2.54 2.44; Zn 69: -3.51 1.50 0.41; O 120: -3.55 0.16 1.75; Ga 47: 3.43 0.46 -1.96; Zn 49: -3.21 -1.66 1.68", "about_this_form": ["Its H is bonded as at charge +1, and metals nearby trap the two further electrons. Except in Ga-rich films with no In, such forms nearly always lie over their site's form at +1 in HSE06, even with the Fermi level at the conduction edge.", "The film doesn't go back once this defect is undone, so its changes include a lasting rearrangement."], "nuclei": [{"nucleus": "²H of atom 168", "is": "a hydroxyl's H", "neighbours_(and_how_many_O_each_metal_has)": "nearest O at 0.988 and 1.91 Å; its O has Zn at 2.01 Å (4 O), Zn at 2.10 Å (4 O), Zn at 2.19 Å (4 O)", "C_Q_MHz": {"r²SCAN": 0.229, "LAK": 0.229, "HSE06": 0.23}, "η": {"r²SCAN": 0.06, "LAK": 0.06, "HSE06": 0.06}}, {"nucleus": "¹⁷O of atom 143", "is": "a hydroxyl's O", "neighbours_(and_how_many_O_each_metal_has)": "Zn at 2.01 Å (4 O), Zn at 2.10 Å (4 O), Zn at 2.19 Å (4 O); H at 0.988 Å", "from_the_defect_Å": 0.99, "in_the_perfect_film": "Zn at 1.94 Å (3 O), In at 2.07 Å (5 O), Zn at 2.07 Å (4 O), Zn at 2.14 Å (4 O)", "moved_from_there_Å": 0.42, "in_the_perfect_film_in_r²SCAN": {"C_Q_MHz": 2.71, "η": 0.43}, "C_Q_MHz": {"r²SCAN": -4.69, "LAK": -4.95, "HSE06": -4.77}, "η": {"r²SCAN": 0.84, "LAK": 0.72, "HSE06": 0.86}}, {"nucleus": "¹¹⁵In of atom 2", "is": "a metal with a share of the trapped electrons", "neighbours": "O at 2.15, 2.23 and 2.40 Å; nearest metal Zn at 2.63 Å", "from_the_defect_Å": 3.1, "in_the_perfect_film": "O at 2.01, 2.07, 2.10, 2.21 and 2.51 Å; nearest metal Ga at 2.96 Å", "moved_from_there_Å": 3.82, "s_electrons_gained_in_r²SCAN": 0.24, "in_the_perfect_film_in_r²SCAN": {"C_Q_MHz": 284, "η": 0.32}, "C_Q_MHz": {"r²SCAN": -346, "LAK": -348, "HSE06": -370}, "η": {"r²SCAN": 0.95, "LAK": 0.93, "HSE06": 0.93}}], "other_atoms_within_4_Å": {"columns": "the atom (and its neighbours), its distance from the defect in Å, C_Q in MHz in the perfect film in r²SCAN, the same here in r²SCAN, LAK and HSE06, and η here in r²SCAN", "rows": ["O 127 (InGaZn) 1.90 4.97 -3.56 -3.40 -3.71 0.82", "Zn 52 (4 O, was 3 O) 2.38 47.1 14.6 14.9 14.8 0.32", "Zn 64 (4 O) 2.54 30.8 30.2 30.6 31.0 0.71", "Zn 48 (4 O) 2.56 35.0 -31.9 -32.0 -33.6 0.62", "O 107 (GaZn2, was InGaZn2) 3.09 1.50 5.10 4.67 5.28 0.14", "O 147 (GaZn2, was InGaZn) 3.14 4.87 5.52 5.06 5.69 0.40", "O 93 (GaZn2) 3.15 4.08 4.11 3.83 4.26 0.96", "O 99 (InGaZn, was In2Ga) 3.21 5.38 5.09 4.59 5.35 0.39", "Ga 28 (4 O) 3.33 -14.2 -14.2 -14.1 -14.7 0.98", "O 126 (In2Zn2, was InZn2) 3.43 -4.64 -3.51 -3.36 -3.74 0.97", "O 133 (GaZn2) 3.67 4.44 -4.31 -4.01 -4.46 0.56", "Zn 67 (4 O) 3.67 20.1 -26.3 -26.6 -27.8 0.40", "Zn 69 (4 O) 3.83 26.3 29.4 30.0 30.4 0.95", "O 120 (InZn2) 3.96 5.12 4.93 4.55 5.17 0.22", "Ga 47 (4 O) 3.98 -18.9 23.0 22.8 23.9 0.76", "Zn 49 (4 O, was 3 O) 3.98 53.2 -30.4 -30.6 -31.9 0.47"]}, "run_times": ["r²SCAN ground state, with core levels and field gradients, in VASP, 2 runs (168 to 169 atoms): 827 to 951 s each on 16 vCPUs (AMD EPYC).", "LAK ground state, with core levels and field gradients, in VASP (169 atoms): 1,042 s on 16 vCPUs (Intel Xeon).", "HSE06 ground state, with core levels and field gradients, in VASP (169 atoms): 4,191 s on 16 vCPUs (AMD EPYC)."]}